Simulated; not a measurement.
{"formula": "LaAlO3", "space_group": "R-3c", "property": "surface energy and band edges", "of": {"face": "(1 0 -1 4)", "termination": "O, with LaAlO at 1.26 Å beneath it as cut"}, "method": {"name": "r²SCAN on a slab, with HSE06 for the band edges that are marked so", "program": "dft", "known_error": "In our tests on ten faces, ionisation energies were on average 0.4 eV off in HSE06 and 0.8 in r²SCAN, and up to 1.1 and 1.7 too low (MgO), and seven faces' affinities 0.3 and 0.4 eV off on average, and up to 0.9 and 1.2; the surface energy is untested."}, "notes": ["The band edges are the crystal's own, and leave out the face's states in the gap.", "The cut parts a slightly buckled plane of atoms, and a face that ends in the whole plane can have very different values.", "The cut breaks 29.5 La–O (2.68 to 2.84 Å) and 9.8 Al–O (1.90 Å) bonds per nm², for the two new faces together.", "The slab is bare and stoichiometric. A learned potential (PET-OMat) chose its cut and starting positions, from which r²SCAN relaxed it, with its middle held. A reconstruction may have been missed.", "The remaining notes are on the crystal's structure and ground state.", "The gap in r²SCAN is typically 20 to 30% too narrow, by our tests."], "caution": "Some of these results are doubtful; see the notes after them.", "structure": {"cell": {"a": 5.368, "c": 13.11}, "sites": [["La", "6a", 0, 0, 0.25], ["Al", "6b", 0, 0, 0], ["O", "18e", 0.4704, 0, 0.25]], "relaxed_in": "r²SCAN", "starting_structure": "a measured one from the Crystallography Open Database", "slab": {"atoms": 60, "thickness_A": 16.1, "surface_cell": {"a": 5.37, "b": 7.58, "gamma": 90.0}}}, "values": {"surface_energy_J_per_m2": 1.59, "ionisation_energy_eV": 6.77, "electron_affinity_eV": 2.39, "ionisation_energy_hse06_eV": 7.5, "electron_affinity_hse06_eV": 2.19, "gap_at_face_eV": 4.1, "filled_surface_states_above_valence_top_eV": 0.28, "tensile_surface_stress_averaged_over_directions_N_per_m": 1.5, "outer_atoms_move_out_from_slab_middle_A": {"O": -0.24}}, "ground_state": {"method": "r²SCAN", "program": "dft", "energy_above_hull_meV_per_atom": 0, "magnetic_order": "none"}, "notes_on_the_results": {"notes": ["The surface stress isn't converged with thickness: a thinner slab gives 0.9 N/m."]}, "run_times": {"this_property": ["The learned potential PET-OMat, first guess at the structure, which DFT may not use (10 atoms): 10 s on 4 vCPUs (AMD EPYC).", "The learned potential PET-OMat, screening and relaxations of candidate slabs, 3 runs (at most 128 atoms): from 73 s (1 face) to 6.0 min (13 faces) on 16 vCPUs, summing to 8.7 min.", "r²SCAN relaxation in a fixed cell, 6 runs (cell with vacuum): from 49 s (40 atoms, 9 k-points, 7 steps) to 11 min (100 atoms, 6 k-points, 9 steps) on 16 vCPUs (AMD EPYC), summing to 22 min.", "r²SCAN single point, 7 runs (cell with vacuum): from 13 s (40 atoms, 12 k-points) to 71 s (100 atoms, 12 k-points) on 16 vCPUs (AMD EPYC), summing to 3.6 min.", "r²SCAN single point, 5 runs: from 5 s (10 atoms, 108 k-points) to 21 s (40 atoms, 6 k-points, cell with vacuum) on 4 vCPUs (AMD EPYC), summing to 56 s.", "r²SCAN single point with band energies, 3 runs (12 k-points, cell with vacuum): from 67 s (60 atoms, bands at 29 k-points) to 4.1 min (100 atoms, bands at 18 k-points) on 16 vCPUs (AMD EPYC), summing to 6.7 min.", "r²SCAN single point with band energies (10 atoms, 4×4×4 k-mesh, bands at 1 k-point): 2 s on 4 vCPUs (AMD EPYC).", "HSE06 single point with band energies (10 atoms, 4×4×4 k-mesh, bands at 1 k-point): 16 s on 16 vCPUs (AMD EPYC).", "HSE06 single point, 3 runs (6 k-points, cell with vacuum): from 4.0 min (40 atoms) to 41 min (60 atoms) on 16 vCPUs (AMD EPYC), summing to 53 min.", "Together these used 25 vCPU-hours.", "These runs were for 3 cuts of its faces together."]}}